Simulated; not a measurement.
{"formula": "ScAl5", "space_group": "Cmmm", "property": "relaxed structure and formation energy", "method": {"name": "r²SCAN", "program": "dft", "known_error": "On alloys and other crystals with few anions or none in our tests, it missed measured formation enthalpies by 0.05 eV per atom and volumes by 1.5% on average. Its competing phases and elements may have used any of our builds. Put on one zero, their energies agreed within 0.13 meV per atom in nine of ten, but about one magnetic run in fifty ended in another state."}, "notes": ["A learned potential took the relaxation's first steps, and DFT finished it. No distortion of lower symmetry was looked for, except any that an order of spins or orbitals brings, so the crystal may be unstable against one.", "The hull is built from a list of measured and predicted phases of these elements, in the same method. Most of those were relaxed by a learned potential and then loosely by DFT, which in a few left the potential's cell as it was.", "In our tests the cohesive energies of 22 transition metals missed by 0.4 eV per atom on average, and a compound carries its elements' errors in proportion.", "The states at the Fermi level are averaged over about 0.1 eV.", "A label such as Al1 counts that element's sites, in the structure's order.", "The formation energy is relative to hcp Sc (ferromagnetic in r²SCAN, unlike the real metal; the moments lower that metal by about 40 meV per Sc atom) and fcc Al.", "Our list of phases has no other structure of this formula, so none was compared."], "structure": {"cell": {"a": 4.066, "b": 12.165, "c": 4.082}, "sites": [["Sc", "2a", 0, 0, 0], ["Al", "2c", 0.5, 0, 0.5], ["Al", "4i", 0, 0.3294, 0], ["Al", "4j", 0, 0.1704, 0.5]], "relaxed_in": "r²SCAN", "before_relaxation": {"source": "a calculated one from the Alexandria database", "space_group": "Cmmm", "cell": {"a": 4.091, "b": 12.209, "c": 4.124}, "sites": [["Sc", "2a", 0, 0, 0], ["Al", "2c", 0.5, 0, 0.5], ["Al", "4i", 0, 0.3295, 0], ["Al", "4j", 0, 0.1705, 0.5]]}}, "values": {"formation_energy_eV_per_atom": -0.255, "energy_above_hull_meV_per_atom": 65, "cohesive_energy_eV_per_atom": 3.92, "band_gap_eV": 0.0, "states_at_fermi_level_per_eV_per_atom": 0.33, "unenhanced_sommerfeld_coefficient_mJ_per_K2_per_mol_of_atoms": 0.79, "density_g_per_cm3": 2.96, "volume_Å3_per_atom": 16.83, "magnetic_order": "none", "dimensions_of_bonding": 3, "is_polar": false, "nearest_neighbours_Å": {"Al–Al": 2.8, "Sc–Al": 2.88}, "neighbours": {"Sc": "12 Al (4 at 2.88 and 8 at 2.91 Å) [cuboctahedron]", "Al1": "4 Sc at 2.88 Å and 8 Al (4 at 2.90 and 4 at 2.91 Å) [cuboctahedron]", "Al2": "10 Al at 2.80 to 2.91 Å and 2 Sc at 2.91 Å [cuboctahedron]", "Al3": "10 Al (4 at 2.81, 4 at 2.88 and 2 at 2.90 Å) and 2 Sc at 2.91 Å [cuboctahedron]"}, "lowest_mixture_of_other_formulas": [{"formula": "ScAl3", "space_group": "Pm-3m", "share_of_atoms": 0.667, "formation_energy_eV_per_atom": -0.481, "structure_is_from": "the Materials Project"}, {"formula": "Al", "share_of_atoms": 0.333}], "energy_above_that_mixture_meV_per_atom": 65}, "notes_on_the_results": {"notes": ["The relaxed crystal is itself among the listed phases, one from Alexandria.", "No lower state came from starting with parallel or opposed spins."]}, "run_times": {"relaxation_and_ground_state": ["The learned potential PET-MAD, first guess at the structure, which DFT may not use (6 atoms): 24 s on 4 vCPUs (Intel Xeon).", "r²SCAN single point, 7 runs: from 5 s (6 atoms, 288 k-points, light settings) to 11 s (12 atoms, 144 k-points, spin-polarised, light settings) on 4 vCPUs (AMD EPYC), summing to 56 s.", "r²SCAN single point, 2 runs (12 atoms, 144 k-points, spin-polarised, light settings): 5 to 6 s each on 16 vCPUs (AMD EPYC).", "r²SCAN relaxation (6 atoms, 378 k-points, 6 steps): 11 s on 4 vCPUs (AMD EPYC).", "r²SCAN relaxation (6 atoms, 864 k-points, 6 steps): 8 s on 16 vCPUs (AMD EPYC).", "r²SCAN single point with band energies (6 atoms, 480 k-points, bands at 358 k-points): 5 s on 16 vCPUs (AMD EPYC).", "Together these used 12 vCPU-minutes."]}}